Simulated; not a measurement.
{"formula": "MgZnO2", "space_group": "Pmc2_1", "property": "band gap", "method": {"name": "HSE06, without phonons or spin–orbit coupling, but for the values that name the coupling", "program": "dft", "known_error": "In our tests on 31 oxides and halides of Zn, Cd, Ga, In, Ge, Sn or Sb, HSE06's gap was nearly always narrower than the measured one, by 0.55 eV on average."}, "values": {"band_gap_eV": 3.86, "gap_type": "direct", "valence_top_at": "Γ", "conduction_bottom_at": "Γ", "least_direct_gap_eV": 3.86, "band_gap_with_spin_orbit_eV": 3.86}, "measured": ["Measured on Mg0.5Zn0.5O (alloy): band gap 4.5 eV (film, metastable solid solution).", "Measured on MgZnO2 (alloy, P63mc): band gap 4.5 eV (film).", "Measured on Mg0.5Zn0.5O (alloy): band gap 4.5 eV (film)."], "structure": {"cell": {"a": 3.265, "b": 5.614, "c": 5.153}, "sites": [["Mg", "2a", 0, 0.1706, 0], ["Zn", "2b", 0.5, 0.3329, 0.5002], ["O", "2a", 0, 0.1638, 0.6163], ["O", "2b", 0.5, 0.3324, 0.1146]], "relaxed_in": "r²SCAN", "starting_structure": "an ordered model of a disordered alloy, made by putting other elements into a structure from the Materials Project or the Crystallography Open Database and relaxing it with the learned potential PET-OMat"}, "ground_state": {"method": "r²SCAN", "program": "dft", "energy_above_hull_meV_per_atom": 51, "band_gap_eV": 2.66, "magnetic_order": "none"}, "notes_on_the_results": {"notes": ["Spin–orbit coupling doesn't change the gap in r²SCAN on this structure, and so is taken not to change HSE06's."]}, "run_times": {"this_property": ["HSE06 single point with band energies (8 atoms, 108 k-points, bands at 4 k-points): 9 s on 16 vCPUs (AMD EPYC).", "r²SCAN+SOC single point with band energies (8 atoms, 90 k-points, with a search for the band edges over many further k-points): 13 s on 16 vCPUs (AMD EPYC).", "Together these used 5.9 vCPU-minutes.", "Of these, the runs added for a study of the band edges with spin–orbit coupling (methods run: r²SCAN+SOC) used 3.5 vCPU-minutes.", "A calculation may also rest on runs that weren't added for it."]}}